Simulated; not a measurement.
{"formula": "KNiTc2O8", "space_group": "C2/m", "property": "magnetic ordering temperature, exchange couplings and magnons", "method": {"name": "r²SCAN linear response, with a classical Monte Carlo", "program": "The DFT code and UppASD 6.0.2"}, "notes": ["These values belong to the calculated collinear order, which may well not be the real one, and another order would have others.", "The spins are turned slightly, with all the electrons free to relax, and the energy is mapped on E = −Σ J e·e over pairs of unit vectors, so a positive J favours parallel spins.", "The response leaves out the U with which the crystal was relaxed.", "The Curie–Weiss temperature is much rougher than an ordering temperature, and can have the wrong sign where couplings compete.", "A coupling's neighbours are the number of such pairs that an atom of its first site has, on average.", "The remaining notes are on the crystal's structure and ground state.", "r²SCAN+U can choose the wrong magnetic order, or give one to a crystal that really has none.", "With a U, an order of the d orbitals can distort a crystal far more than it really does."], "caution": "Some of these results are doubtful; see the notes after them.", "structure": {"cell": {"a": 8.738, "b": 5.716, "c": 7.72, "beta": 96.17}, "sites": [["K", "2a", 0, 0, 0], ["Ni", "2c", 0, 0, 0.5], ["Tc", "4i", 0.3802, 0, 0.7111], ["O", "4i", 0.229, 0, 0.5461], ["O", "4i", 0.3099, 0, 0.91], ["O", "8j", 0.0082, 0.2491, 0.3099]], "relaxed_in": "r²SCAN+U (U = 2.4 eV on Ni)", "starting_structure": "a calculated one from the Alexandria database"}, "values": {"curie_temperature_K": 134, "mean_field_temperature_K": 244, "curie_weiss_temperature_K": 244, "model_keeps_the_order": true, "magnon_bandwidth_meV": 221, "spin_wave_stiffness_meV_Å2": 362, "exchange_stiffness_pJ_per_m": 0.76, "mean_spins_with_what_they_induce_μB": {"Ni": 1.0}, "chief_couplings": [{"pair": "Ni–Ni", "distance_Å": 5.22, "neighbours": 4, "J_meV": 3.4}, {"pair": "Ni–Ni", "distance_Å": 5.72, "neighbours": 2, "J_meV": 22.8}, {"pair": "Ni–Ni", "distance_Å": 8.74, "neighbours": 2, "J_meV": 0.7}, {"pair": "Ni–Ni", "distance_Å": 9.62, "neighbours": 4, "J_meV": 0.44}, {"pair": "Ni–Ni", "distance_Å": 9.7, "neighbours": 4, "J_meV": 0.12}]}, "ground_state": {"method": "r²SCAN+U", "program": "dft", "energy_above_hull_meV_per_atom": 65, "magnetic_order": "ferromagnetic", "kind_of_order_is_decided_in_this_method": false}, "notes_on_the_results": {"notes": ["An oxide or a halide without a gap is often a false metal, whose couplings can be far from the real crystal's.", "In this calculation it is a metal. The moment on Tc (0.24 μB) counts as induced, and not as a spin. Induced moments are by Hirshfeld's partitioning.", "All of one atom's couplings add up to: Ni +63.1 meV. The model fades them out between 12 and 24 Å, and each sum is of the faded ones, though the chief couplings are given whole.", "In the model this order is stable against every small turn, so no spiral, canting or other order lies lower.", "Moments this small change their size as they turn, which the model leaves out, so the temperatures may be wrong by a factor of two or more.", "The magnons are from linear spin-wave theory without anisotropy. Their stiffness is the geometric mean of three principal values that run from 57 to 1600 meV Å². The higher magnons would be broadened by the electrons' spin flips. The model holds these small moments at a fixed size, so its magnons may be far off.", "The response is on a k-mesh of 500 points, with a smearing of 0.1 eV.", "A metal's distant couplings converge slowly. In our test on 142 metals of up to 16 atoms, by the force theorem, a k-mesh 1.5 times as fine, with the couplings faded out by 36 Å, changed the mean-field temperature by a median 1%. It changed those stiffnesses and magnon speeds that we would give as values by a median 3%, and one in ten by over 14%, and it reversed the order's stability against small turns in 9 of the metals.", "The remaining notes are on the crystal's structure and ground state.", "The crystal's relaxation moved far from the starting structure.", "The crystal's relaxation began in space group P-3m1 with 12 atoms in the primitive cell, and didn't keep that symmetry.", "The magnetic order is undecided, since the lowest states are too close to rank with confidence.", "The ground state's Fermi level lies about 0.3 eV above a gap of about 2.5 eV, with 1 electron between them for every 12 atoms.", "The crystal comes out as a metal with its U, which suits insulators: a U favours moments, and an order of charges or orbitals that would open a gap can be missed."]}, "run_times": {"this_property": ["r²SCAN single point (12 atoms, 75 k-points, spin-polarised, light settings): 47 s on 4 vCPUs (Intel Xeon).", "r²SCAN single point with exchange couplings (12 atoms, 500 k-points, spin-polarised): 13 min on 8 vCPUs (Intel Xeon).", "UppASD, classical Heisenberg Monte Carlo temperature scan with the model's ground state and spin waves (1 spin and 147 couplings per cell, supercells of some thousands of spins): 2.9 min on 2 vCPUs (Intel Xeon).", "Together these used 1.9 vCPU-hours."]}}